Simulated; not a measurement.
{"formula": "NaTlTiO3", "space_group": "C2/c", "property": "orbital make-up of the electronic states", "method": {"name": "r²SCAN, with Löwdin's projections of the states", "program": "our DFT code", "known_error": "In our tests on 61 crystals, our DFT code and VASP agreed within 0.05 eV on a centre and 1 point on a share nine times in ten, but another choice of orbitals often changes a share by 10 to 60% of itself, and typically moves a centre by 0.1 eV, or by 0.3 for an early metal's d and 0.7 for a metal's p."}, "notes": ["Our DFT code projects the states on free atoms' orbitals, made orthogonal by Löwdin's method, and our own script averages over energy, so counts and shares are approximate.", "A shell's centre is the mean energy of the middle 80% of its filled states, over all its element's atoms, and its marks are the means around their 10% and 90% points. Its count includes its share of the bonds, so a formally empty shell has one too.", "What a shell has below the lowest energy that is counted, as in the 2s bands of N, O and F, is left out, so its count can be short.", "Energies are from the valence-band top, and states are counted down to −12 eV, or −17 for Tl 6s. A shell may have gaps between its marks, so its centre is a mean and needn't be a level. Weight in a distant band can pull a mark far out, and the centre too.", "The shares of the highest filled and the lowest empty state are means over any states that are degenerate with them. Those within 0.3 eV can differ, since a flatter band nearby can outweigh that state.", "The rest of the states lies in shells that aren't named, such as most elements' outer s, or in no orbital, as between the atoms. Most metals' empty p shells aren't projected on, so their neighbours' counts and shares take in part of that weight.", "These states are calculated without spin–orbit coupling, which would split Tl 6p.", "The remaining notes are on the crystal's structure and ground state.", "In a wide-gap oxide of Ti, V, Nb, Ta, Mo or W, the gap in r²SCAN is typically 0 to 15% below the measured edge of absorption, by our tests.", "With spin–orbit coupling a gap in r²SCAN is usually too narrow, so it needn't be nearer the real one than the gap without."], "values": {"filled_shells": {"Tl 6s": {"electrons_per_atom": 1.8, "centre_eV": -3.58, "lower_mark_eV": -5.2, "upper_mark_eV": -0.5}, "Tl 6p": {"electrons_per_atom": 0.6, "centre_eV": -2.65, "lower_mark_eV": -4.4, "upper_mark_eV": -1.1}, "Ti 3d": {"electrons_per_atom": 2.0, "centre_eV": -2.83, "lower_mark_eV": -4.1, "upper_mark_eV": -1.4}, "O 2p": {"electrons_per_atom": 4.9, "centre_eV": -2.04, "lower_mark_eV": -3.6, "upper_mark_eV": -0.7}}, "shares_within_0.3_eV_of_the_valence_band_top_percent": {"O 2p": 63, "Tl 6s": 27, "Ti 3d": 6, "Tl 6p": 1, "the rest": 2}, "shares_within_0.3_eV_of_the_conduction_band_bottom_percent": {"Tl 6p": 66, "Ti 3d": 13, "O 2p": 7, "the rest": 14}, "shares_of_the_highest_filled_state_percent": {"O 2p": 61, "Tl 6s": 31, "Ti 3d": 6, "Tl 6p": 1, "the rest": 2}, "shares_of_the_lowest_empty_state_percent": {"Tl 6p": 68, "O 2p": 5, "Ti 3d": 4, "the rest": 22}}, "structure": {"cell": {"a": 5.847, "b": 11.033, "c": 5.493, "beta": 92.78}, "sites": [["Na", "4e", 0, 0.0759, 0.25], ["Tl", "4e", 0, 0.7609, 0.25], ["Ti", "4e", 0, 0.4481, 0.25], ["O", "4e", 0, 0.287, 0.25], ["O", "8f", 0.2139, 0.4906, 0.9979]], "relaxed_in": "r²SCAN", "starting_structure": "a calculated one, made by putting other elements into a structure from the Materials Project or the Crystallography Open Database and relaxing it with the learned potential PET-OMat"}, "ground_state": {"method": "r²SCAN", "program": "our DFT code", "energy_above_hull_meV_per_atom": 19, "magnetic_order": "none"}, "run_times": {"this_property": ["Our DFT code, r²SCAN single point with density of states (12 atoms, 5×5×5 k-mesh, 1,210-point k-mesh for the density of states): 33 s on 16 vCPUs (Intel Xeon)."]}}